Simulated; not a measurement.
{"formula": "CrPd12Pt3", "space_group": "P4/mmm", "property": "Bader charges", "method": {"name": "r²SCAN, with Bader's analysis of the density", "program": "our DFT code", "known_error": "In our tests on over 100 crystals, our DFT code's and VASP's mean charges of an element differed by 0.01 e in the median, and by about 0.3 e at most, in perchlorates, where our DFT code's match a calculation with all the electrons."}, "notes": ["Sites are numbered by element in the order of the structure's list, and are given only where an element's atoms differ by 0.05 e or more.", "A Bader charge is not an oxidation state: in a salt it's usually smaller, and in an alloy it also counts how the atoms share the space.", "Our own script averages the atoms' charges, and gives any maximum of the density on a bond between two like atoms of a non-metal or metalloid to those atoms.", "Electrons between the atoms, as in an electride, count as an atom's unless the density has a maximum there.", "The values leave out spin–orbit coupling.", "The remaining notes are on the crystal's structure and ground state.", "r²SCAN puts the magnetic metals Cr, Fe and Co too low in energy beside many of their compounds, so one that has been made can seem unstable, most of all where that element is among its competing phases.", "r²SCAN can give a metal moments that are too large, or that the real one lacks, and can choose the wrong order."], "caution": "The crystal's structure or ground state is in some doubt; see the notes after the results.", "structure": {"cell": {"a": 3.901, "c": 15.697}, "sites": [["Cr", "1a", 0, 0, 0], ["Pd", "1c", 0.5, 0.5, 0], ["Pd", "1d", 0.5, 0.5, 0.5], ["Pd", "2h", 0.5, 0.5, 0.2481], ["Pd", "4i", 0, 0.5, 0.1221], ["Pd", "4i", 0, 0.5, 0.3746], ["Pt", "1b", 0, 0, 0.5], ["Pt", "2g", 0, 0, 0.2493]], "relaxed_in": "r²SCAN", "starting_structure": "a calculated one from the Alexandria database"}, "values": {"mean_charges_e": {"Cr": 1.05, "Pd": -0.03, "Pt": -0.23}, "charges_of_unlike_sites_e": {"Pd1": -0.29, "Pd2": 0.08, "Pd3": 0.06, "Pd4": -0.14, "Pd5": 0.08}, "mean_basin_volumes_Å3": {"Cr": 10.5, "Pd": 14.8, "Pt": 16.9}}, "ground_state": {"method": "r²SCAN", "program": "our DFT code", "energy_above_hull_meV_per_atom": 33, "magnetic_order": "ferrimagnetic", "kind_of_order_is_decided_in_this_method": false}, "notes_on_the_results": {"notes": ["The remaining notes are on the crystal's structure and ground state.", "The magnetic order is undecided, since the lowest states are too close to rank with confidence."]}, "run_times": {"this_property": ["Our DFT code, r²SCAN single point with Bader charges (16 atoms, 1,152 k-points, spin-polarised): 2.4 min on 16 vCPUs (Intel Xeon)."]}}